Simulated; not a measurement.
{"material": "amorphous Ge₄₂S₃₃Se₂₅", "family": "selector and phase-change alloys", "design": {"base": "Ge", "second": "Se", "second_percent": 25, "third": "S", "third_percent": 33, "fourth": null, "fourth_percent": 0}, "nominal_atomic_percent": {"Ge": 42.0, "S": 33.0, "Se": 25.0}, "method": "One cell of this glass, which learned potentials quenched from the melt and DFT then relaxed. One cell's values scatter about the glass's. The melts were cooled under a load, which was chosen to bring six trial glasses near their measured densities. So fast a quench leaves more disorder than a real glass has, and the composition may really crystallise or unmix. VASP then calculated the cells in r²SCAN+rVV10 at one k-point, without spin. A cell counts as relaxed if no force is over 0.15 eV/Å. A learned potential proposes how the ions follow a strain or a field, and directions in which it slides are pinned. That can leave one cell's modulus a fifth too high. The moduli are Voigt's averages, an upper bound. Neighbours are counted within 0.4 Å of the sum of their covalent radii but not across four-membered rings, and their means are over the atoms. The mean bond length averages each kind of bond's median. The formation energy is from the elements' crystals and molecules, whose runs had their own cutoff and k-meshes, with no correction. The electrons' responses are plain r²SCAN's. The spectrum is of independent electrons on a finer mesh, with the empty bands raised by HSE06's shift. Tauc's line is fitted where α is 100,000 to 400,000 per cm. The index is at 1550 nm, from that spectrum alone. The index leaves out the defects' absorption, below the Tauc gap or under 0.25 eV in r²SCAN. A nearly gapless cell's index can be a fifth from the others'.", "check_against_measurements": {"summary": "Against measurements on chalcogenide films and glasses, this method's mean error, and its root-mean-square error in a change, were: density 3% low and 4% (32 cases, and 1 with no value); Young's modulus 14% low and 20% (32 cases); index 7% high and 11% (18 cases); dielectric constant κ 4% high and 24% (8 cases, and 2 with no value); Tauc gap 22% low and 29% (27 cases). Over amorphous materials of all sorts, they were 1% high and 2% for 50 bond lengths, and 1% high and 13% for 53 coordination numbers. Between like materials the Tauc gap did no better than predicting no change. There were too few cases to judge dielectric constant κ. No formation energy or thermal conductivity was compared.", "properties": {"density": {"bar": "met", "least_change_taken_as_resolved": "10%"}, "Young's modulus": {"bar": "missed, with an error in a change of 20%, against a bar of 13% and 44% for predicting no change", "least_change_taken_as_resolved": "22%"}, "refractive index": {"bar": "missed, with an error in a change of 11%, against a bar of 3.5% and 22% for predicting no change", "least_change_taken_as_resolved": "13%"}, "mean bond length": {"bar": "missed, with an error in a change of 2.7% among films, against a bar of 2% and 22% for predicting no change", "least_change_taken_as_resolved": "4%"}, "mean coordination number": {"bar": "missed, with an error in a change of 13% (15% among films), against a bar of 10% and 69% for predicting no change", "least_change_taken_as_resolved": "17%"}}, "failed": {"Tauc gap, between like materials": "an error in a change of 29%, against a bar of 9% and 24% for predicting no change"}}, "atoms_in_the_cell": {"Ge": 42, "S": 33, "Se": 25}, "density_g_per_cm3": 3.838, "youngs_modulus_gpa": 24.14, "mean_coordination": 2.76, "mean_bond_length_angstrom": 2.341, "formation_energy_ev_per_atom": -0.2, "static_dielectric_constant": 13.805, "refractive_index": 2.697, "tauc_gap_ev": 1.551, "bulk_modulus_gpa": 18.891, "shear_modulus_gpa": 9.378, "electronic_dielectric_constant": 7.058, "hse06_gap_between_levels_at_gamma_ev": 1.451, "failures": [], "structure_from_the_learned_potential": {"cubic_cell_side_angstrom": 13.728, "positions_angstrom": {"Ge": [[0.672, 6.384, 13.368], [11.833, 7.558, 11.513], [7.385, 7.3, 8.958], [10.709, 5.543, 12.3], [7.771, 13.31, 0.861], [5.998, 5.616, 1.673], [0.766, 9.186, 1.817], [10.684, 8.791, 3.24], [0.224, 3.514, 5.239], [9.339, 9.956, 10.083], [7.854, 5.33, 6.51], [1.526, 0.999, 11.697], [9.049, 13.354, 11.367], [5.756, 10.344, 9.063], [13.2, 2.363, 8.254], [10.125, 1.905, 7.865], [4.071, 10.843, 2.316], [8.853, 2.219, 4.599], [13.381, 10.053, 7.536], [12.42, 12.097, 11.531], [2.725, 5.827, 4.997], [12.845, 11.874, 4.265], [3.995, 13.551, 9.705], [1.687, 12.19, 6.903], [4.039, 5.795, 13.207], [9.63, 5.289, 1.963], [6.943, 0.508, 6.575], [2.091, 0.538, 4.195], [6.417, 13.192, 4.3], [5.146, 11.61, 12.445], [12.075, 3.857, 13.504], [4.822, 13.295, 2.391], [4.43, 3.05, 11.19], [7.291, 9.602, 4.23], [12.36, 5.42, 6.006], [11.884, 8.962, 13.638], [11.412, 8.858, 9.454], [1.475, 5.106, 8.27], [7.693, 3.674, 10.243], [12.358, 1.819, 12.016], [4.635, 2.997, 4.44], [5.4, 7.443, 3.217]], "S": [[4.293, 4.276, 1.123], [5.6, 8.353, 8.056], [13.433, 10.518, 0.161], [1.114, 6.518, 6.389], [12.97, 7.255, 1.178], [6.494, 3.265, 12.061], [6.771, 2.686, 5.732], [2.587, 7.351, 0.155], [4.403, 4.822, 5.999], [6.84, 7.522, 4.902], [9.334, 0.422, 6.171], [10.223, 6.625, 3.671], [3.667, 1.106, 5.635], [1.504, 2.997, 7.109], [9.06, 7.124, 7.588], [9.322, 6.391, 0.063], [10.15, 9.579, 1.235], [11.315, 0.396, 10.56], [5.929, 0.785, 0.874], [2.952, 0.829, 2.192], [7.654, 4.3, 2.42], [12.691, 11.973, 6.661], [6.554, 5.146, 8.924], [0.252, 7.028, 11.282], [11.997, 8.329, 7.359], [1.923, 12.972, 10.397], [10.27, 11.052, 11.884], [5.597, 13.406, 11.203], [13.094, 10.35, 9.802], [0.559, 4.2, 0.032], [1.772, 9.875, 7.163], [0.339, 2.64, 10.61], [0.016, 0.519, 13.264]], "Se": [[1.733, 4.252, 3.54], [1.743, 11.884, 4.363], [4.482, 12.084, 7.903], [3.305, 1.868, 12.899], [9.976, 4.198, 10.506], [9.467, 0.776, 13.496], [8.456, 12.715, 3.016], [12.662, 4.833, 8.449], [8.132, 8.139, 11.059], [5.782, 11.033, 5.264], [3.417, 5.192, 11.027], [6.134, 6.824, 13.344], [4.145, 2.106, 9.03], [11.183, 3.487, 1.938], [4.7, 9.762, 11.063], [9.529, 10.033, 4.882], [9.946, 3.911, 6.238], [7.935, 11.307, 8.751], [12.948, 9.264, 3.966], [7.336, 11.313, 13.29], [3.234, 11.392, 0.029], [13.572, 1.302, 4.353], [3.22, 7.923, 3.966], [6.341, 9.337, 1.988], [7.94, 1.631, 9.121]]}}, "structure_relaxed_by_dft": {"cubic_cell_side_angstrom": 13.806, "positions_angstrom": {"Ge": [[0.698, 6.453, 13.471], [11.814, 7.563, 11.694], [7.334, 7.297, 9.051], [10.848, 5.535, 12.68], [7.899, 13.428, 0.623], [6.025, 5.604, 1.762], [0.791, 9.319, 1.825], [10.747, 8.948, 3.303], [0.318, 3.444, 5.279], [9.292, 9.923, 10.158], [7.956, 5.42, 6.547], [1.342, 1.145, 11.65], [9.055, 13.413, 11.044], [5.726, 10.381, 9.109], [13.28, 2.339, 8.294], [10.236, 1.965, 8.029], [4.107, 10.931, 2.285], [8.787, 2.229, 4.745], [13.429, 10.019, 7.633], [12.259, 12.165, 11.326], [2.779, 5.788, 4.999], [13.015, 11.924, 4.344], [3.976, 13.651, 9.728], [1.655, 12.216, 7.018], [4.053, 5.811, 13.329], [9.683, 5.437, 2.128], [7.095, 0.398, 6.652], [2.259, 0.49, 4.224], [6.732, 13.437, 4.19], [5.184, 11.74, 12.493], [12.222, 3.717, 13.746], [5.031, 13.331, 2.367], [4.447, 3.025, 11.273], [7.315, 9.725, 4.275], [12.527, 5.375, 5.896], [12.001, 9.039, 13.759], [11.394, 8.822, 9.561], [1.436, 5.098, 8.319], [7.769, 3.769, 10.422], [12.021, 1.849, 11.88], [4.875, 2.952, 4.603], [5.464, 7.467, 3.279]], "S": [[4.291, 4.296, 1.181], [5.517, 8.345, 8.172], [13.548, 10.611, 0.169], [1.13, 6.476, 6.372], [13.124, 7.378, 1.242], [6.506, 3.251, 12.187], [6.816, 2.715, 6.088], [2.643, 7.474, 0.038], [4.465, 4.852, 6.056], [6.832, 7.675, 5.03], [9.501, 0.473, 6.305], [10.1, 6.864, 3.833], [3.798, 1.033, 5.714], [1.56, 2.976, 7.178], [9.058, 7.224, 7.701], [9.365, 6.509, 0.219], [10.265, 9.688, 1.271], [11.176, 13.676, 9.92], [5.992, 0.748, 0.716], [3.128, 0.803, 2.232], [7.713, 4.362, 2.568], [12.742, 11.945, 6.739], [6.57, 5.134, 9.014], [0.177, 7.071, 11.395], [12.054, 8.274, 7.47], [1.871, 13.18, 10.352], [10.22, 10.987, 11.917], [5.628, 13.506, 11.181], [13.137, 10.268, 9.886], [0.656, 4.314, 0.076], [1.756, 9.877, 7.279], [0.237, 2.806, 10.579], [13.614, 0.549, 13.101]], "Se": [[1.829, 4.176, 3.572], [1.855, 11.908, 4.454], [4.449, 12.131, 7.92], [3.222, 1.821, 12.9], [9.991, 4.526, 10.642], [9.55, 0.839, 13.22], [8.669, 12.861, 2.785], [12.684, 4.836, 8.368], [8.04, 8.159, 11.149], [5.93, 11.3, 5.246], [3.432, 5.179, 11.149], [6.179, 6.81, 13.512], [4.226, 2.144, 9.074], [11.288, 3.722, 2.196], [4.668, 9.884, 11.13], [9.552, 10.245, 4.885], [10.02, 3.986, 6.222], [7.95, 11.249, 8.718], [13.031, 9.317, 4.017], [7.358, 11.341, 13.318], [3.284, 11.45, 0.02], [13.795, 1.224, 4.388], [3.224, 7.872, 3.905], [6.392, 9.356, 2.03], [8.029, 1.707, 9.291]]}}, "run_times": ["melt and quench on a learned NEP in LAMMPS, and an anneal on PET-MAD-S 1.6, 6 runs (100 atoms): 1,003 to 1,053 s each on 4 vCPUs (AMD EPYC).", "r²SCAN+rVV10 relaxation in VASP, 6 runs (100 atoms): 358 to 1,402 s each on 16 vCPUs (AMD EPYC, Intel Xeon).", "r²SCAN response to a field in VASP, 4 runs (100 atoms): 1,634 to 1,824 s each on 16 vCPUs (AMD EPYC, Intel Xeon).", "r²SCAN+rVV10 force constants in VASP, 4 runs (100 atoms): 548 to 785 s each on 16 vCPUs (AMD EPYC, Intel Xeon).", "r²SCAN+rVV10 elastic constants in VASP, 6 runs (100 atoms): 738 to 1,581 s each on 16 vCPUs (AMD EPYC, Intel Xeon).", "HSE06 levels in VASP, 4 runs (100 atoms): 143 to 190 s each on 16 vCPUs (AMD EPYC, Intel Xeon).", "r²SCAN optical spectrum in VASP, 4 runs (100 atoms): 262 to 578 s each on 16 vCPUs (AMD EPYC, Intel Xeon)."]}